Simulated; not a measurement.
{"formula": "Sr2MgSnS5", "space_group": "Cmc2_1", "property": "Bader charges", "method": {"name": "r²SCAN, with Bader's analysis of the density", "program": "our DFT code", "known_error": "In our tests on over 100 crystals, our DFT code's and VASP's mean charges of an element differed by 0.01 e in the median, and by about 0.3 e at most, in perchlorates, where our DFT code's match a calculation with all the electrons."}, "notes": ["Sites are numbered by element in the order of the structure's list, and are given only where an element's atoms differ by 0.05 e or more.", "A Bader charge is not an oxidation state: in a salt it's usually smaller, and in an alloy it also counts how the atoms share the space.", "Our own script averages the atoms' charges, and gives any maximum of the density on a bond between two like atoms of a non-metal or metalloid to those atoms.", "The values leave out spin–orbit coupling."], "structure": {"cell": {"a": 3.914, "b": 18.247, "c": 12.132}, "sites": [["Sr", "4a", 0, 0.1267, 0], ["Sr", "4a", 0, 0.133, 0.3655], ["Mg", "4a", 0, 0.2244, 0.6457], ["Sn", "4a", 0, 0.4398, 0.2332], ["S", "4a", 0, 0.0389, 0.6158], ["S", "4a", 0, 0.2922, 0.0144], ["S", "4a", 0, 0.3167, 0.3003], ["S", "4a", 0, 0.3561, 0.6786], ["S", "4a", 0, 0.4993, 0.9044]], "relaxed_in": "r²SCAN", "starting_structure": "a calculated one from the Alexandria database"}, "values": {"mean_charges_e": {"Sr": 1.55, "Mg": 1.69, "Sn": 1.57, "S": -1.27}, "charges_of_unlike_sites_e": {"S1": -0.91, "S2": -1.56, "S3": -1.25, "S4": -1.53, "S5": -1.11}, "mean_basin_volumes_Å3": {"Sr": 18.8, "Mg": 6.2, "Sn": 17.4, "S": 31.1}}, "ground_state": {"method": "r²SCAN", "program": "our DFT code", "energy_above_hull_meV_per_atom": 67, "magnetic_order": "none"}, "notes_on_the_results": {"notes": ["The remaining notes are on the crystal's structure and ground state.", "At its size, the gap in r²SCAN is typically 20 to 40% too narrow, by our tests, and can be under half the real one."]}, "run_times": {"this_property": ["Our DFT code, r²SCAN single point with Bader charges (18 atoms, 80 k-points): 42 s on 4 vCPUs (AMD EPYC)."]}}